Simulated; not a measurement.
{"formula": "Zr2InS", "space_group": "R3m", "property": "orbital make-up of the electronic states", "method": {"name": "r²SCAN, with Löwdin's projections of the states", "program": "our DFT code", "known_error": "In our tests on 61 crystals, our DFT code and VASP agreed within 0.05 eV on a centre and 1 point on a share nine times in ten, but another choice of orbitals often changes a share by 10 to 60% of itself, and typically moves a centre by 0.1 eV, or by 0.3 for an early metal's d and 0.7 for a metal's p."}, "notes": ["Our DFT code projects the states on free atoms' orbitals, made orthogonal by Löwdin's method, and our own script averages over energy, so counts and shares are approximate.", "A shell's centre is the mean energy of the middle 80% of its filled states, over all its element's atoms, and its marks are the means around their 10% and 90% points. Its count includes its share of the bonds, so a formally empty shell has one too.", "Energies are from the Fermi level, and states are counted down to −17 eV. A shell may have gaps between its marks, so its centre is a mean and needn't be a level. Weight in a distant band can pull a mark far out, and the centre too.", "Densities of states are of both spins, and are converged to about 5%, except beside narrow peaks and in dips. Those at the Fermi level are averaged over about 0.1 eV, so beside a steep edge they take in its tail.", "The rest of the states lies in shells that aren't named, such as most elements' outer s, or in no orbital, as between the atoms. Most metals' empty p shells aren't projected on, so their neighbours' counts and shares take in part of that weight.", "These states are calculated without spin–orbit coupling, which would split In 5p."], "structure": {"cell": {"a": 3.545, "c": 22.965}, "sites": [["Zr", "3a", 0, 0, 0], ["Zr", "3a", 0, 0, 0.2045], ["In", "3a", 0, 0, 0.4346], ["S", "3a", 0, 0, 0.6022]], "relaxed_in": "r²SCAN", "starting_structure": "a calculated one from the Alexandria database"}, "values": {"filled_shells": {"Zr 4d": {"electrons_per_atom": 3.2, "centre_eV": -2.74, "lower_mark_eV": -7.9, "upper_mark_eV": -0.4}, "In 5s": {"electrons_per_atom": 1.2, "centre_eV": -5.58, "lower_mark_eV": -7.7, "upper_mark_eV": -3.3}, "In 5p": {"electrons_per_atom": 2.2, "centre_eV": -2.39, "lower_mark_eV": -6.2, "upper_mark_eV": -0.9}, "S 3p": {"electrons_per_atom": 4.3, "centre_eV": -6.39, "lower_mark_eV": -7.5, "upper_mark_eV": -5.3}}, "states_at_the_fermi_level_per_eV_per_atom": 0.55, "mean_states_per_eV_per_atom_in_ranges_from_the_fermi_level": {"−1.5 to 0 eV": 0.56, "−0.3 to 0 eV": 0.47, "0 to 0.3 eV": 0.52, "0 to 1.5 eV": 0.68}, "shares_at_the_fermi_level_percent": {"Zr 4d": 85, "In 5p": 7, "S 3p": 2, "the rest": 6}, "states_at_the_fermi_level_per_eV_per_atom_of_its_element": {"Zr 4d": 0.93, "In 5s": 0.007, "In 5p": 0.16, "S 3p": 0.053}}, "ground_state": {"method": "r²SCAN", "program": "our DFT code", "energy_above_hull_meV_per_atom": 114, "magnetic_order": "none"}, "notes_on_the_results": {"notes": ["Within 1.5 eV of the Fermi level the density of states, per eV and atom and averaged over about 0.1 eV, is highest (1.23) at the upper end of that range. Within 1.5 eV of the Fermi level it is lowest (0.37) at −0.80 eV."]}, "run_times": {"this_property": ["Our DFT code, r²SCAN single point with density of states (4 atoms, 12×12×12 k-mesh, 22×22×22 k-mesh for the density of states): 21 s on 16 vCPUs (AMD EPYC)."]}}